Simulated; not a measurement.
{"material": "amorphous SiO₂/largely crystalline HfO₂ with an oxide layer of 75% Mo and 25% Ge", "family": "dipole layers between amorphous silica and largely crystalline hafnia", "design": {"dopant": "Ge", "codopant": "Mo", "share": 75}, "added_cations_1e14_per_cm2": {"Ge": 1.81, "Mo": 5.44}, "method": "Learned potentials made this structure. NEP89 quenched the two films, and PET-MAD relaxed them, and then, with every mass set to 25 u, melted the middle of the stack at 5000 K, held it at 3200 K for 4.5 ps, cooled it to 1400 K in 9 ps and then to 100 K, and relaxed it. r²SCAN at 500 eV (PAW, Γ point, dipole correction) then relaxed it for up to 12 steps, towards 0.12 eV/Å. Atoms tagged 0 stayed where the potentials put them, and those tagged 2 moved as one body. The undoped stacks' and crystalline oxides' values were calculated beforehand in the DFT code, with the same PAW files. A threshold shift is the vacuum step of a blank, which is the same stack with a layer of HfO₂, less this stack's.", "check_against_measurements": "This method missed its check: for six elements, differences between mean shifts were 0.32 V off, where 0.25 was allowed and predicting no change gives 0.44. That supports a large change's direction, and not its size. The other quantities are unchecked. No measured shift was compared for Ge. No measured shift was compared for Mo.", "limits": "There is no silicon channel, gate metal or fixed charge, and the layer was put at the interface by hand. The potentials have no explicit long-range electrostatics. PET-MAD's energies favour large dipoles more than r²SCAN's do, so it probably exaggerates differences between layers. The slab's free faces can set its gap. The melt's height is fixed by an assumed volume for each oxide, which the added thickness mostly repeats.", "note": "This is one small glass. Its step scatters from glass to glass by 0.6 to 1.2 V, depending on the layer, so only the mean of many is a prediction. A state's shares are as the DFT code divides it among the atoms, and another division would give other shares.", "zero_of_the_shifts": "The blank only adds HfO₂ to HfO₂, which should shift nothing, yet its vacuum step lies 0.26 ± 0.05 V from that of the stack with no layer, for an unknown cause. So the zero of these shifts is unsure by about that much, and those from the blank were mostly more negative than the measured ones. This layer's mean shift is negative from the blank and positive from the stack with no layer, so the calculation doesn't show which way it moves a threshold.", "threshold_shift_of_all_cells_V": {"mean": -0.179, "standard_error": 0.084, "cells": 123, "mean_from_the_stack_with_no_layer": 0.086}, "r2SCAN": {"vacuum_step_hafnia_less_silica_eV": -0.546, "slab_gap_eV": 1.912, "highest_filled_state_shares": {"Si": 0.0, "O": 0.95, "Hf": 0.05, "Mo": 0.0, "Ge": 0.0}, "lowest_empty_state_shares": {"Si": 0.02, "O": 0.37, "Hf": 0.01, "Mo": 0.6, "Ge": 0.0}, "threshold_shift_V": -1.295, "largest_force_left_eV_per_angstrom": 0.109, "dopants": {"Ge": {"effective_coordination_number": 4.37, "oxygen_bond_angstrom": 1.785, "share_of_its_oxygens_on_Si": 0.11, "share_of_its_oxygens_on_Hf": 0.67}, "Mo": {"effective_coordination_number": 3.98, "oxygen_bond_angstrom": 1.784, "share_of_its_oxygens_on_Si": 0.2, "share_of_its_oxygens_on_Hf": 0.36}}, "Si_O_Si_bridges": 44, "oxygens_on_one_Si": 8, "O_O_bonds": 0}, "structure_from_the_learned_potentials": {"cell_angstrom": [10.5, 10.5, 30.0], "elements": "Si O O O O Si Si O O O Si O Si O O Si Si O Si Si O O O O O O O Si O O Si O O O O O O O Si O Si Si O O Si O Si O O O O Si O O O O Si O O O Si O O Si O O Si O O Si Si Si O O O O Hf O O Hf Hf O O O O O Hf O O O O O Hf O O O Hf O O O O O O Hf O O Hf Hf Hf O O O O O Hf O O Hf Hf Hf O O Hf O O Hf O O O O Hf Hf O O Hf O Hf O Hf Hf O Hf Hf O Mo O O O Mo Mo O Ge Mo O O O O Mo O O O O O Mo O O O Ge O O O O O O", "tags": "111110100100100011010101010011010011110010011010100100100001111001011011112111211211121112121122212211112122121221111112222221212122112222122222111111111111111111111111111111", "positions_angstrom": [[6.914, 1.923, 14.852], [4.407, 8.236, 11.87], [1.95, 8.289, 11.22], [10.12, 2.13, 13.341], [9.053, 0.693, 19.133], [1.683, 9.349, 5.759], [9.17, 6.789, 9.462], [3.358, 4.165, 8.355], [4.925, 0.256, 5.517], [8.06, 7.797, 10.085], [9.61, 0.079, 5.943], [5.833, 0.377, 7.983], [3.618, 1.901, 11.293], [0.012, 7.313, 8.635], [5.95, 8.423, 5.187], [5.747, 9.278, 8.253], [8.061, 1.384, 9.682], [0.369, 2.806, 10.867], [7.364, 8.308, 6.031], [6.336, 1.493, 11.98], [2.105, 6.207, 7.602], [0.664, 4.83, 12.498], [8.967, 1.576, 5.765], [3.793, 5.94, 16.137], [4.511, 8.769, 7.308], [5.207, 9.136, 9.741], [7.072, 8.589, 7.615], [4.584, 9.181, 5.714], [9.179, 1.147, 10.871], [0.874, 0.293, 11.992], [1.116, 0.447, 8.064], [4.948, 2.293, 12.132], [8.209, 4.13, 6.456], [3.106, 8.949, 5.036], [0.541, 1.339, 16.281], [3.218, 6.022, 12.363], [6.907, 2.088, 10.574], [7.803, 10.265, 9.571], [8.014, 2.541, 6.687], [8.266, 6.064, 8.356], [8.512, 9.239, 10.621], [0.682, 6.831, 7.231], [0.907, 7.991, 6.152], [10.101, 9.058, 10.595], [4.762, 9.658, 11.201], [1.533, 2.036, 8.049], [10.393, 1.603, 11.848], [8.243, 2.182, 8.259], [1.649, 4.901, 10.046], [2.145, 10.183, 7.071], [6.48, 2.259, 6.28], [1.078, 9.617, 10.873], [10.131, 0.107, 7.501], [10.202, 5.732, 6.575], [7.248, 1.552, 13.306], [7.892, 6.78, 5.862], [8.597, 5.654, 6.806], [3.987, 2.076, 7.089], [8.492, 9.428, 5.624], [9.632, 5.869, 10.704], [1.389, 3.958, 11.329], [3.505, 6.601, 9.819], [8.495, 5.214, 13.038], [5.31, 1.259, 6.721], [0.48, 10.253, 5.065], [3.645, 2.042, 9.693], [3.064, 2.584, 8.287], [1.476, 10.362, 9.507], [3.53, 0.237, 11.406], [2.675, 5.5, 8.922], [3.234, 7.276, 11.288], [9.816, 5.713, 12.302], [1.704, 9.414, 15.326], [9.51, 9.471, 14.764], [1.886, 9.405, 23.15], [5.503, 5.058, 18.955], [5.39, 1.076, 20.806], [9.291, 2.827, 17.775], [8.885, 9.405, 23.149], [4.796, 1.464, 17.291], [2.128, 1.839, 20.85], [3.636, 9.079, 24.963], [0.029, 0.568, 21.3], [7.676, 10.073, 17.347], [0.272, 5.792, 21.058], [1.882, 1.432, 22.949], [3.319, 9.495, 19.23], [8.704, 7.491, 17.019], [6.691, 2.655, 20.766], [5.385, 4.153, 23.149], [6.612, 2.029, 17.983], [8.886, 4.157, 23.152], [5.467, 4.344, 20.731], [9.072, 4.471, 15.494], [3.635, 1.386, 24.903], [0.134, 6.638, 24.914], [3.637, 0.018, 23.432], [7.123, 5.411, 21.337], [7.136, 6.637, 24.908], [1.887, 4.157, 23.147], [1.139, 3.212, 19.875], [9.278, 3.332, 20.569], [5.816, 7.908, 17.117], [10.253, 2.758, 15.208], [0.138, 3.827, 24.962], [8.275, 1.684, 15.762], [5.385, 7.932, 24.539], [0.134, 0.02, 23.433], [2.462, 4.495, 16.85], [7.134, 3.827, 24.964], [3.13, 0.184, 17.252], [0.135, 9.08, 24.962], [8.883, 1.433, 22.952], [0.522, 9.444, 17.768], [4.586, 6.595, 18.195], [9.024, 5.422, 19.056], [3.618, 0.082, 21.268], [8.796, 6.559, 20.749], [0.136, 9.724, 19.718], [8.885, 7.933, 24.54], [8.887, 6.684, 22.955], [3.637, 6.637, 24.911], [5.385, 2.681, 24.538], [5.383, 1.432, 22.952], [0.135, 1.387, 24.905], [2.164, 6.449, 20.545], [7.134, 9.078, 24.963], [4.976, 0.203, 19.005], [5.383, 6.68, 22.955], [7.124, 0.145, 21.321], [8.886, 2.682, 24.538], [1.884, 7.934, 24.543], [9.501, 8.35, 20.459], [3.672, 5.322, 21.324], [0.136, 5.272, 23.44], [5.386, 9.403, 23.147], [3.636, 5.27, 23.438], [7.136, 1.386, 24.91], [8.582, 1.549, 20.926], [7.136, 5.269, 23.437], [1.884, 6.684, 22.958], [1.886, 2.682, 24.535], [7.137, 0.02, 23.436], [3.635, 3.828, 24.963], [10.049, 3.955, 18.998], [5.787, 5.83, 13.757], [2.74, 5.758, 18.686], [1.864, 0.49, 19.451], [4.09, 5.735, 14.03], [7.441, 8.302, 17.778], [8.191, 9.286, 12.248], [1.443, 10.498, 16.758], [7.566, 5.144, 14.869], [1.742, 8.411, 20.155], [6.834, 5.667, 16.294], [3.669, 3.036, 17.331], [6.676, 3.541, 14.721], [8.911, 8.355, 13.668], [10.187, 7.218, 12.984], [3.755, 4.112, 14.324], [6.018, 10.411, 11.842], [7.784, 7.313, 14.487], [3.469, 7.624, 14.38], [2.413, 7.822, 15.817], [2.603, 3.021, 11.888], [3.105, 8.164, 17.459], [7.339, 7.626, 19.418], [8.158, 1.309, 17.637], [1.351, 3.806, 15.386], [4.22, 7.756, 19.757], [5.621, 1.224, 15.482], [0.697, 4.624, 17.807], [4.017, 2.654, 20.649], [1.195, 6.63, 15.877]]}, "structure_after_r2SCAN": {"cell_angstrom": [10.5, 10.5, 30.0], "elements": "Si O O O O Si Si O O O Si O Si O O Si Si O Si Si O O O O O O O Si O O Si O O O O O O O Si O Si Si O O Si O Si O O O O Si O O O O Si O O O Si O O Si O O Si O O Si Si Si O O O O Hf O O Hf Hf O O O O O Hf O O O O O Hf O O O Hf O O O O O O Hf O O Hf Hf Hf O O O O O Hf O O Hf Hf Hf O O Hf O O Hf O O O O Hf Hf O O Hf O Hf O Hf Hf O Hf Hf O Mo O O O Mo Mo O Ge Mo O O O O Mo O O O O O Mo O O O Ge O O O O O O", "tags": "111110100100100011010101010011010011110010011010100100100001111001011011112111211211121112121122212211112122121221111112222221212122112222122222111111111111111111111111111111", "positions_angstrom": [[6.859, 2.105, 14.797], [4.402, 8.262, 11.845], [1.941, 8.33, 11.2], [10.105, 2.226, 13.31], [8.942, 0.983, 19.083], [1.683, 9.349, 5.759], [9.166, 6.8, 9.455], [3.358, 4.165, 8.355], [4.925, 0.256, 5.517], [8.063, 7.813, 10.078], [9.61, 0.079, 5.943], [5.833, 0.377, 7.983], [3.591, 1.927, 11.295], [0.012, 7.313, 8.635], [5.95, 8.423, 5.187], [5.747, 9.278, 8.253], [8.043, 1.402, 9.683], [0.352, 2.834, 10.832], [7.364, 8.308, 6.031], [6.305, 1.548, 11.966], [2.105, 6.207, 7.602], [0.626, 4.853, 12.49], [8.967, 1.576, 5.765], [3.717, 6.216, 16.072], [4.511, 8.769, 7.308], [5.22, 9.164, 9.748], [7.072, 8.589, 7.615], [4.584, 9.181, 5.714], [9.157, 1.185, 10.869], [0.846, 0.336, 11.985], [1.116, 0.447, 8.064], [4.917, 2.342, 12.119], [8.209, 4.13, 6.456], [3.106, 8.949, 5.036], [0.487, 1.611, 16.248], [3.158, 6.081, 12.339], [6.87, 2.104, 10.543], [7.801, 10.284, 9.556], [8.014, 2.541, 6.687], [8.266, 6.064, 8.356], [8.51, 9.26, 10.6], [0.682, 6.831, 7.231], [0.907, 7.991, 6.152], [10.097, 9.092, 10.574], [4.753, 9.695, 11.201], [1.533, 2.036, 8.049], [10.37, 1.654, 11.839], [8.243, 2.182, 8.259], [1.64, 4.921, 10.04], [2.145, 10.183, 7.071], [6.48, 2.259, 6.28], [1.068, 9.657, 10.873], [10.131, 0.107, 7.501], [10.202, 5.732, 6.575], [7.226, 1.67, 13.274], [7.892, 6.78, 5.862], [8.597, 5.654, 6.806], [3.987, 2.076, 7.089], [8.492, 9.428, 5.624], [9.631, 5.888, 10.693], [1.359, 3.986, 11.323], [3.5, 6.618, 9.804], [8.454, 5.296, 13.011], [5.31, 1.259, 6.721], [0.48, 10.253, 5.065], [3.638, 2.05, 9.695], [3.064, 2.584, 8.287], [1.484, 10.382, 9.506], [3.512, 0.262, 11.41], [2.675, 5.5, 8.922], [3.221, 7.316, 11.261], [9.791, 5.763, 12.295], [1.644, 9.668, 15.276], [9.524, 9.565, 14.712], [1.779, 9.764, 23.09], [5.395, 5.374, 18.904], [5.275, 1.419, 20.752], [9.182, 3.118, 17.724], [8.778, 9.764, 23.088], [4.715, 1.752, 17.204], [2.006, 2.167, 20.787], [3.53, 9.438, 24.902], [-0.064, 0.905, 21.236], [7.578, 10.369, 17.282], [0.164, 6.121, 21.008], [1.775, 1.792, 22.888], [3.233, 9.834, 19.188], [8.618, 7.768, 16.949], [6.578, 2.982, 20.68], [5.278, 4.513, 23.088], [6.517, 2.346, 17.863], [8.779, 4.516, 23.092], [5.362, 4.678, 20.686], [8.988, 4.678, 15.494], [3.528, 1.746, 24.843], [0.027, 6.998, 24.853], [3.53, 0.377, 23.372], [7.018, 5.749, 21.268], [7.029, 6.996, 24.848], [1.78, 4.516, 23.087], [0.989, 3.549, 19.889], [9.102, 3.67, 20.484], [5.746, 8.17, 17.025], [10.204, 2.989, 15.142], [0.031, 4.186, 24.902], [8.226, 1.916, 15.704], [5.278, 8.292, 24.478], [0.028, 0.379, 23.373], [2.367, 4.779, 16.804], [7.027, 4.187, 24.904], [3.049, 0.47, 17.191], [0.028, 9.44, 24.902], [8.776, 1.793, 22.892], [0.428, 9.723, 17.719], [4.491, 6.913, 18.146], [8.965, 5.787, 18.969], [3.509, 0.404, 21.196], [8.689, 6.893, 20.687], [0.047, 10.044, 19.668], [8.778, 8.293, 24.479], [8.78, 7.044, 22.894], [3.53, 6.996, 24.85], [5.278, 3.041, 24.478], [5.276, 1.792, 22.892], [0.028, 1.746, 24.845], [2.047, 6.771, 20.486], [7.027, 9.438, 24.903], [4.882, 0.554, 18.942], [5.276, 7.04, 22.895], [7.012, 0.491, 21.263], [8.779, 3.041, 24.478], [1.778, 8.294, 24.482], [9.419, 8.676, 20.421], [3.566, 5.674, 21.258], [0.029, 5.631, 23.379], [5.28, 9.763, 23.086], [3.529, 5.63, 23.377], [7.029, 1.745, 24.849], [8.471, 1.87, 20.869], [7.029, 5.628, 23.376], [1.777, 7.044, 22.897], [1.779, 3.041, 24.474], [7.03, 0.379, 23.375], [3.528, 4.187, 24.902], [9.918, 4.277, 18.946], [5.728, 6.049, 13.719], [2.634, 6.085, 18.612], [1.762, 0.827, 19.368], [4.037, 5.92, 14.021], [7.359, 8.594, 17.699], [8.172, 9.337, 12.214], [1.37, 10.745, 16.701], [7.484, 5.326, 14.854], [1.659, 8.739, 20.089], [6.712, 5.835, 16.263], [3.583, 3.325, 17.271], [6.619, 3.718, 14.641], [8.919, 8.436, 13.635], [10.176, 7.27, 12.959], [3.75, 4.295, 14.362], [5.992, 10.462, 11.857], [7.76, 7.44, 14.46], [3.345, 7.802, 14.258], [2.352, 8.061, 15.735], [2.569, 3.043, 11.886], [3.045, 8.464, 17.354], [7.258, 7.951, 19.352], [8.07, 1.608, 17.583], [1.271, 4.078, 15.318], [4.153, 8.103, 19.674], [5.552, 1.418, 15.409], [0.619, 4.84, 17.753], [3.896, 2.988, 20.609], [1.137, 6.865, 15.856]]}, "run_times": ["melt and quench of 2 cells with the learned potential PET-MAD, 64 runs (174 atoms): 3,781 to 7,024 s each on 4 vCPUs (AMD EPYC, Intel Xeon).", "r²SCAN relaxation, 128 runs (174 atoms): 132 to 1,080 s each on 16 vCPUs (AMD EPYC, Intel Xeon).", "HSE06 single point, 3 runs (174 atoms): 662 to 1,084 s each on 16 vCPUs (AMD EPYC, Intel Xeon)."]}